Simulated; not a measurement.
{"property": "formation energy and charge levels of a defect in a 2D semiconductor or insulator", "host": "monolayer SnS₂ (1T)", "formula": "SnS2", "defect": "an adatom of S", "symbol": "S_ad", "series": ["Adatoms on monolayer SnS₂, with what is put in changing", "Monolayers with S as an adatom, with the host changing"], "method": "Plane-wave PAW DFT in our DFT code, on a free-standing monolayer that repeats only in its plane, with no symmetry and no vibrations. r²SCAN+rVV10 made 79 rough relaxations in a cell of 36 sites at one k-point, from different sites, remade bonds, random moves and net spins, and from the lowest neutral shapes among 120 relaxations in the learned potential PET-MAD and in another. r²SCAN+rVV10 relaxed the lowest few at each charge in the main cell of 108 sites at Γ, and HSE06, which has no dispersion here, relaxed the lowest few of those, and each charge's shape at the next. r²SCAN+rVV10 also tried HSE06's lowest. rev-vdW-DF2 relaxed only r²SCAN+rVV10's lowest, or failing that HSE06's. Each of these three functionals has its own lattice, which is held. Forces were brought under 0.025 eV/Å. The charges from −2 to +2 were tried. The screened hybrid is a single point on HSE06's structure. It is r²SCAN with a share of exact exchange that follows the sheet's calculated screening, from 13% at short range to 100% at long range. Spin–orbit coupling is only in the values that name it, which are single points with any moment along the normal. Each listed charge's lowest state in the main cell was tested by our DFT code's search for lower electronic states. A charged cell is corrected to a lone defect by our own form of the dielectric-slab correction (after Komsa and others, Phys. Rev. X 4, 031044), with r²SCAN+rVV10's static polarisabilities and the far atoms' potentials.", "lab_check_and_known_error": "This kind missed its lab check for levels, sites and ionisation energies, and passed it for the type of doping. The levels were measured by tunnelling in Mo and W dichalcogenides on substrates, while these sheets are free, and are themselves uncertain by 0.1 to 0.35 eV. With spin–orbit shifts added, HSE06's one-electron levels missed 21 measured depths by 0.30 eV on average (14% of the gap, against a mark of 10%), mostly by being shallower, and ordered 87% of clearly different pairs rightly. Its charge transition levels missed 12 by 0.29 eV (15%), the screened hybrid's by 0.27 (14%), and both ordered only 55% rightly. HSE06 had the measured type of doping in 24 of 26 cases, and the site, shape or spin in 10 of 14, some of them measured on thicker crystals, and two hosts' ionisation energies missed by 3% on average. Before doubtful measurements were set aside those were 25 of 29, 10 of 15 and, for three hosts, 6%. No formation energy was checked against a measurement. In r²SCAN+rVV10, and mostly in Mo and W dichalcogenides, a cell about twice as large moved formation energies and levels by 0.02 eV on average (under 1% of the mean energy or gap), though a shallow carrier's can move by 0.2. In that functional VASP repeated 49 formation energies to 0.02 eV on average (0.7% of their mean size), and 99 levels to under 0.01 eV (0.3% of the gap). In 59 cases from across this kind, a search with three times the starts found an HSE06 state that was over 0.1 eV lower (4% of a typical gap) at 10 of 195 charges, by up to 0.85 eV, though at none in a Mo or W dichalcogenide.", "definitions": "A defect counts as named while its guests stay near their sites and no other atom leaves its own by most of a bond. Other defects of the same atoms, such as swaps, weren't searched in full. Charge transition levels are thermodynamic, between the lowest shapes and spins found at each charge, and include the weakly screened energy of charging a sheet in vacuum. Of the band gaps, only the screened hybrid's and G₀W₀'s have that energy too, so a level just beyond another method's edge (a negative depth) can be inside a free sheet's gap. The screened hybrid's depths can be a few tenths of an eV too large, as its gap is mostly wider than G₀W₀'s and lacks spin–orbit coupling. A substrate or a dielectric would narrow the gap, and make donors and acceptors shallower. A carrier spreads over the cell if its mean weight on the outer half of the atoms is over 60% of that on all. A charge that is only such a carrier isn't counted, and a method that doesn't hold a charge has no value for its levels. A defect that is positive at mid-gap acts as a donor, and one that is negative as an acceptor, while a neutral one may still be a deep trap. There two charges are given where a level lies within 0.1 eV, and a neutral defect's spread carrier counts as given up. The screening length is 2π times the in-plane polarisability. One-electron levels are Kohn–Sham eigenvalues above that method's valence band, aligned by the far atoms with no charge correction. They're among the ten bands on either side of the last filled one, less those that spread over the cell. Without spin or spin–orbit coupling each holds two electrons. HSE06's solid reservoirs have r²SCAN+rVV10's cells, which are scaled to its own minimum unless they hold layers, chains or molecules. In a limit that is rich in one of the host's elements, the monolayer sets the other's, and no further compound is considered. A method in which the monolayer is unstable against its elements has no such limits. Heights count from the bent sheet, and nearest atoms are in Å from the defect's middle, with z along the normal. Moments are Hirshfeld's. A small v is a vacancy.", "notes": ["At the charge -1, r²SCAN+rVV10 didn't hold a further electron at the defect.", "At the charge -2, r²SCAN+rVV10 didn't hold a further electron at the defect."], "host_values": {"lattice_constants_Å": {"HSE06": [3.66], "r²SCAN+rVV10": [3.655], "rev-vdW-DF2": [3.683]}, "bonds_in_HSE06_Å": {"Sn–S": [2.56]}, "band_gap_eV": {"HSE06": 2.52, "screened hybrid": 3.58, "r²SCAN+rVV10": 1.95, "rev-vdW-DF2": 1.48, "r²SCAN+rVV10 with spin–orbit coupling": 1.96, "G₀W₀ from r²SCAN, on HSE06's structure": 3.38}, "valence_band_from_the_vacuum_eV": {"HSE06": -7.44, "screened hybrid": -8.03, "r²SCAN+rVV10": -7.11, "rev-vdW-DF2": -6.95, "r²SCAN+rVV10 with spin–orbit coupling": -7.11}, "static_screening_length_in_r²SCAN+rVV10_Å": 46.2, "carriers_trapped_by_the_perfect_sheet": {"about": "In the same cells and methods, the sheet with no defect was searched for a pair of holes or of electrons that traps itself, from joined atoms and broken bonds, and in HSE06 for a single carrier, from a few distortions. A positive depth means that they are lower trapped than in the band, and a negative one that the state is metastable. No barrier to trapping was calculated, and none of this was checked against a measurement.", "states": [{"carriers": "two holes", "structure_in_HSE06": "Of the host's atoms, these have drawn together: S–S from 3.66 to 2.11 Å. Of the host's atoms, these have drawn apart: S–Sn from 2.56 to 3.73 Å and S–Sn from 2.56 to 3.74 Å. The sheet bends by 0.2 Å across the cell.", "transition": "(+2/0)", "above_the_valence_band_eV": {"HSE06": 0.08, "screened hybrid": 0.51, "r²SCAN+rVV10": -0.37}}]}, "formation_energy_eV_per_formula_unit": {"HSE06": -1.36, "r²SCAN+rVV10": -1.38, "rev-vdW-DF2": -1.11}}, "formation_energy_when_neutral_eV": {"from α-S": {"HSE06": 0.92, "r²SCAN+rVV10": 0.95, "rev-vdW-DF2": 0.74}, "Sn-rich": {"HSE06": 1.6, "r²SCAN+rVV10": 1.64, "rev-vdW-DF2": 1.3}, "S-rich": {"HSE06": 0.92, "r²SCAN+rVV10": 0.95, "rev-vdW-DF2": 0.74}}, "energy_released_as_the_free_neutral_atom_joins_the_sheet_eV": {"HSE06": 1.9, "r²SCAN+rVV10": 2.12, "rev-vdW-DF2": 2.41}, "charge_with_the_Fermi_level_at_mid_gap": {"HSE06": "0", "screened hybrid": "0", "r²SCAN+rVV10": "0", "rev-vdW-DF2": "0"}, "charges_stable_within_the_gap": {"HSE06": [2, 0], "screened hybrid": [2, 0]}, "charge_transition_levels": [{"transition": "(+2/+1)", "from_the_vacuum_eV": {"HSE06": -6.66, "screened hybrid": -6.82, "r²SCAN+rVV10": -6.82, "rev-vdW-DF2": -6.69, "r²SCAN+rVV10 with spin–orbit coupling": -6.81}, "above_the_valence_band_eV": {"HSE06": 0.79, "screened hybrid": 1.2, "r²SCAN+rVV10": 0.29, "rev-vdW-DF2": 0.25, "r²SCAN+rVV10 with spin–orbit coupling": 0.3}, "below_the_conduction_band_eV": {"HSE06": 1.74, "screened hybrid": 2.38, "r²SCAN+rVV10": 1.66, "rev-vdW-DF2": 1.23, "r²SCAN+rVV10 with spin–orbit coupling": 1.66}, "notes_on_the_results": {"caution": ["In HSE06 the charge +1 is never the lowest (negative U)."]}}, {"transition": "(+1/0)", "from_the_vacuum_eV": {"HSE06": -6.77, "screened hybrid": -6.84, "r²SCAN+rVV10": -6.78, "rev-vdW-DF2": -6.88, "r²SCAN+rVV10 with spin–orbit coupling": -6.78}, "above_the_valence_band_eV": {"HSE06": 0.68, "screened hybrid": 1.18, "r²SCAN+rVV10": 0.33, "rev-vdW-DF2": 0.07, "r²SCAN+rVV10 with spin–orbit coupling": 0.33}, "below_the_conduction_band_eV": {"HSE06": 1.85, "screened hybrid": 2.4, "r²SCAN+rVV10": 1.62, "rev-vdW-DF2": 1.42, "r²SCAN+rVV10 with spin–orbit coupling": 1.63}, "notes_on_the_results": {"caution": ["In HSE06 the charge +1 is never the lowest (negative U)."]}}, {"transition": "(+2/0)", "from_the_vacuum_eV": {"HSE06": -6.71, "screened hybrid": -6.83, "r²SCAN+rVV10": -6.8, "rev-vdW-DF2": -6.79, "r²SCAN+rVV10 with spin–orbit coupling": -6.8}, "above_the_valence_band_eV": {"HSE06": 0.73, "screened hybrid": 1.19, "r²SCAN+rVV10": 0.31, "rev-vdW-DF2": 0.16, "r²SCAN+rVV10 with spin–orbit coupling": 0.31}, "below_the_conduction_band_eV": {"HSE06": 1.79, "screened hybrid": 2.39, "r²SCAN+rVV10": 1.64, "rev-vdW-DF2": 1.32, "r²SCAN+rVV10 with spin–orbit coupling": 1.64}}], "agreement_of_the_methods": "HSE06, r²SCAN+rVV10 and rev-vdW-DF2 agree on the sign of the formation energy from the elements, and span 0.21 eV, or 22% of the largest. HSE06, screened hybrid, r²SCAN+rVV10 and rev-vdW-DF2 agree on its charge at mid-gap. From the vacuum, the 4 functionals' (+2/+1) levels span 0.16 eV, or 6% of HSE06's gap. From the vacuum, the 4 functionals' (+1/0) levels span 0.11 eV, or 4% of HSE06's gap. From the vacuum, the 4 functionals' (+2/0) levels span 0.12 eV, or 5% of HSE06's gap.", "states": [{"charge": 2, "method": "HSE06", "net_spin_μB": 0, "structure": "One S lies 1.44 Å beyond the sheet's outer plane of atoms, bridging two atoms, with 2 S at 2.05 Å. Of the host's atoms, these have drawn apart: S–Sn from 2.56 to 3.25 Å (×2). The sheet bends by 0.2 Å across the cell.", "Bader_charges_e": ["S +0.15"], "one_electron_levels_in_the_gap_eV": {"HSE06": ["0.17: filled, 92% on S, 8% on Sn", "2.31: empty, 68% on S, 32% on Sn"], "r²SCAN+rVV10 with spin–orbit coupling": ["0.16 (×2): filled", "1.67 (×2): empty"]}, "charge_correction_eV": 2.46, "nearest_atoms": ["S 0.00 0.00 2.94", "S -0.69 -1.47 1.70", "S 0.93 1.34 1.70", "S -2.69 1.55 1.64", "Sn 1.15 -0.66 -0.19", "S 2.88 -1.66 1.33", "Sn -0.85 2.58 0.23", "Sn -2.66 -0.55 0.23"]}, {"charge": 1, "method": "HSE06", "net_spin_μB": 1, "structure": "One S lies 1.99 Å beyond the sheet's outer plane of atoms, in line with a site of S along the normal, with 1 S at 1.94 Å.", "largest_moments_μB": ["S 0.66", "S 0.19"], "Bader_charges_e": ["S +0.09"], "one_electron_levels_in_the_gap_eV": {"HSE06": ["0.14: up, filled, 94% on S, 6% on Sn", "0.31: down, filled, 93% on S, 7% on Sn", "1.68: down, empty, 91% on S, 9% on Sn"], "r²SCAN+rVV10 with spin–orbit coupling": ["0.14: filled", "0.31: filled", "0.92: empty"]}, "charge_correction_eV": 0.63, "nearest_atoms": ["S 0.00 0.00 3.45", "S 0.00 0.09 1.51", "Sn -1.96 1.11 0.03", "Sn 1.97 1.11 0.01", "S -1.86 3.18 1.50", "S 1.87 3.17 1.50", "S -3.68 -0.03 1.47", "S 3.69 -0.03 1.46", "S -1.77 -3.18 1.38", "S 1.78 -3.18 1.37"], "next_states_found": [{"higher_by_eV": {"HSE06": 0.1}, "net_spin_μB": 1, "structure": "One S lies 0.96 Å beyond the sheet's outer plane of atoms, with 1 S at 1.95 Å and 1 Sn at 2.59 Å. Of the host's atoms, these have drawn apart: S–Sn from 2.56 to 3.66 Å. The sheet bends by 0.2 Å across the cell."}]}, {"charge": 0, "method": "HSE06", "net_spin_μB": 0, "structure": "One S lies 0.94 Å beyond the sheet's outer plane of atoms, with 1 S at 1.99 Å and 1 Sn at 2.50 Å. Of the host's atoms, these have drawn apart: S–Sn from 2.56 to 3.51 Å. The sheet bends by 0.3 Å across the cell.", "Bader_charges_e": ["S -0.32"], "one_electron_levels_in_the_gap_eV": {"HSE06": ["0.16: filled, 91% on S, 9% on Sn", "0.51: filled, 90% on S, 10% on Sn"], "r²SCAN+rVV10 with spin–orbit coupling": ["0.15 (×2): filled", "0.51 (×2): filled"]}, "nearest_atoms": ["S 0.00 0.00 2.68", "S -1.63 -0.95 2.03", "Sn 1.12 0.64 0.54", "S 1.12 2.90 1.75", "S 3.08 -0.50 1.75", "Sn -2.85 0.52 0.28", "Sn -0.97 -2.74 0.28", "S -2.77 2.65 1.72", "S -0.82 1.47 -0.91", "S 0.92 -3.74 1.72"], "next_states_found": [{"higher_by_eV": {"HSE06": 0.24}, "net_spin_μB": 0, "structure": "One S lies 1.89 Å beyond the sheet's outer plane of atoms, in line with a site of S along the normal, with 1 S at 1.94 Å."}]}], "lowest_neutral_shapes_of_the_search": [{"method": "r²SCAN+rVV10, roughly, in the small cell", "above_the_lowest_eV": 0.0, "net_spin_μB": 0, "structure": "One S lies 0.94 Å beyond the sheet's outer plane of atoms, with 1 S at 1.99 Å and 1 Sn at 2.52 Å. Of the host's atoms, these have drawn apart: S–Sn from 2.57 to 3.50 Å."}, {"method": "r²SCAN+rVV10, roughly, in the small cell", "above_the_lowest_eV": 0.0, "net_spin_μB": 0, "structure": "One S lies 1.89 Å beyond the sheet's outer plane of atoms, in line with a site of S along the normal, with 1 S at 1.94 Å."}], "run_times": ["r²SCAN+rVV10 single point in our DFT code (36 atoms): 12 s on 4 vCPUs (AMD EPYC).", "r²SCAN+rVV10 rough relaxations of the search, up to eight in turn, in our DFT code, 13 runs (37 atoms): 46 to 1,107 s each on 4 vCPUs (AMD EPYC, Intel Xeon).", "relaxations with a learned potential, and not DFT (37 atoms): 10 s on one shared H100.", "relaxations with the learned potential PET-MAD, and not DFT (37 atoms): 105 s on 16 vCPUs (AMD EPYC).", "r²SCAN+rVV10 single point in our DFT code, 5 runs (108 to 109 atoms): 27 to 75 s each on 16 vCPUs (AMD EPYC).", "r²SCAN+rVV10 relaxation in our DFT code, 11 runs (109 atoms): 79 to 261 s each on 16 vCPUs (AMD EPYC, AMD EPYC 9755).", "HSE06 single point in our DFT code (108 atoms): 14 s on one H100.", "HSE06 relaxation in our DFT code, 7 runs (109 atoms): 13 to 44 s each on one H200.", "HSE06 relaxation in our DFT code, 2 runs (109 atoms): 12 s each on one H100.", "HSE06 search for a lower electronic state in our DFT code, 3 runs (109 atoms): 27 to 30 s each on one H200.", "r²SCAN+rVV10 search for a lower electronic state in our DFT code, 4 runs (109 atoms): 131 to 292 s each on 16 vCPUs (AMD EPYC, AMD EPYC 9755).", "screened hybrid single point in our DFT code (108 atoms): 26 s on one H200.", "screened hybrid single point with a search for a lower electronic state in our DFT code, 3 runs (109 atoms): 33 to 91 s each on one H200.", "rev-vdW-DF2 single point in our DFT code (108 atoms): 23 s on 16 vCPUs (AMD EPYC).", "rev-vdW-DF2 relaxation with a search for a lower electronic state in our DFT code, 3 runs (109 atoms): 74 to 164 s each on 16 vCPUs (AMD EPYC).", "r²SCAN+rVV10 spin–orbit single point in our DFT code (108 atoms): 13 s on one H200.", "r²SCAN+rVV10 spin–orbit single point with a search for a lower electronic state in our DFT code, 3 runs (109 atoms): 11 to 25 s each on one H200."]}